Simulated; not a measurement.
{"formula": "MgPd5As", "space_group": "P4/mmm", "property": "plasma frequency and Fermi velocity", "method": {"name": "r²SCAN", "program": "The DFT code and BoltzTraP2 26.3.1", "known_error": "In our tests on 28 metals, its plasma frequencies missed the measured ones by 13% in the median and were mostly too high, most of all in the magnets Fe and FeSn, at 1.7 and 2.6 times the measured."}, "notes": ["BoltzTraP2 interpolated the bands from 450 irreducible k-points. The sums over the Fermi surface are at 300 K, without spin–orbit coupling. The plasma frequency is Drude's, unscreened. All electrons are taken to have one mean free path λ, which isn't calculated. Correlations that make electrons heavier are left out."], "values": {"plasma_frequency_eV": 4.52, "rms_fermi_velocity_1e5_m_per_s": 6.84, "resistivity_times_mean_free_path_1e-16_ohm_m2": 17.0, "lowest_plasma_frequency_eV": 4.25, "highest_plasma_frequency_eV": 5.01, "resistivity_times_mean_free_path_along_best_axis_1e-16_ohm_m2": 13.4, "resistivity_times_mean_free_path_along_worst_axis_1e-16_ohm_m2": 19.8}, "structure": {"cell": {"a": 3.972, "c": 6.982}, "sites": [["Mg", "1a", 0, 0, 0], ["Pd", "1c", 0.5, 0.5, 0], ["Pd", "4i", 0, 0.5, 0.285], ["As", "1d", 0.5, 0.5, 0.5]], "relaxed_in": "r²SCAN", "starting_structure": "a calculated one from the Alexandria database"}, "ground_state": {"method": "r²SCAN", "program": "dft", "energy_above_hull_meV_per_atom": 0, "magnetic_order": "none"}, "notes_on_the_results": {"notes": ["The plasma frequency is 4.25 eV in the ab plane and 5.01 along c, with a root mean square of 4.52. On their own k-mesh, these sums have 0.26 states per eV and atom at the Fermi level.", "The resistivity times λ is 19.8 × 10⁻¹⁶ Ω m² in the ab plane and 13.4 along c, with a harmonic mean of 17.0."]}, "run_times": {"this_property": ["r²SCAN single point with band energies, 2 runs (7 atoms, 384 k-points): 14 s (bands at 75 k-points) and 14 s (bands at 192 k-points) on 4 vCPUs (AMD EPYC).", "r²SCAN single point with band energies, 3 runs (7 atoms, 384 k-points): from 9 s (bands at 450 k-points) to 13 s (bands at 320 k-points) on 16 vCPUs (AMD EPYC), summing to 33 s.", "BoltzTraP2, band interpolation and Boltzmann transport, 3 runs (7 atoms, 5 bands): from 9 s (450 irreducible k-points) to 10 s (192 irreducible k-points) on 4 vCPUs (AMD EPYC), summing to 29 s.", "Together these used 13 vCPU-minutes."]}}